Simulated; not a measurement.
{"formula": "Cs2PbCdF6", "space_group": "Fm-3m", "property": "electric field gradients and quadrupole couplings", "method": {"name": "r²SCAN", "program": "dft", "known_error": "In our tests on 74 crystals, 83 quadrupole couplings of various elements lay typically 10% from the measured ones, and within 25% four times in five, though small ones can be far off."}, "notes": ["The gradients are for atoms at rest. Vzz is the tensor's principal value of largest size.", "Spin–orbit coupling is left out, which can move the gradients at and beside Pb. In our tests it moved some heavy elements' by next to nothing, and Bi's in Bi₂Se₃ by over half.", "The remaining notes are on the crystal's structure and ground state.", "Without spin–orbit coupling, the gap in r²SCAN of a halide of Tl or Pb is typically about 10% too narrow.", "With spin–orbit coupling a gap in r²SCAN is usually too narrow, so it needn't be nearer the real one than the gap without."], "values": {"sites": {"Cs": {"Vzz_1e21_V_per_m2": 0.0}, "Pb": {"Vzz_1e21_V_per_m2": 0.0}, "Cd": {"Vzz_1e21_V_per_m2": 0.0}, "F": {"Vzz_1e21_V_per_m2": 6.2, "asymmetry": 0.0, "Vzz_axis": "along ⟨100⟩ (along its bonds to Cd and Pb)"}}}, "structure": {"cell": {"a": 9.299}, "sites": [["Cs", "8c", 0.25, 0.25, 0.25], ["Pb", "4a", 0, 0, 0], ["Cd", "4b", 0.5, 0.5, 0.5], ["F", "24e", 0.2604, 0, 0]], "relaxed_in": "r²SCAN", "starting_structure": "a calculated one from the Alexandria database"}, "ground_state": {"method": "r²SCAN", "program": "dft", "energy_above_hull_meV_per_atom": 1, "magnetic_order": "none"}, "notes_on_the_results": {"notes": ["Among the atoms of F, Vzz lies along 3 different directions.", "By Löwdin's projections, F's p orbital along the axis of Vzz holds 1.84 electrons, and the two across it 1.92 each on average. These counts move charge from anions to cations, so they compare only between sites with like neighbours, and to about 0.03 electron. In our tests an imbalance of under 0.2 electron followed the gradient poorly."]}, "run_times": {"this_property": ["r²SCAN single point with electric field gradients (10 atoms, 6×6×6 k-mesh): 9 s on 4 vCPUs (Intel Xeon).", "r²SCAN single point (10 atoms, 6×6×6 k-mesh): 11 s on 4 vCPUs (Intel Xeon).", "Together these used 80 vCPU-seconds."]}}